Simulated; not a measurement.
{"what": "the S 2p, Si 2p and O 1s XPS lines at a defect", "defect": "a dangling bond on N, backed by two Si", "passivant": "S in place of the N", "place": "4.5 Å into the amorphous Si₄O₅N₂ from interface 2, Si(001) under Si₄O₅N₂", "stack": "Si₄O₅N₂ on Si(001)", "series": ["XPS lines: S in place of the N on the dangling bonds in a stack of Si₄O₅N₂ on Si(001)"], "model": "The clean cell has 236 atoms and is 11.5 × 11.5 Å in the plane. It repeats 18 Å of Si and 11 Å of amorphous Si₄O₅N₂, with no vacuum. In the plane the Si has r²SCAN's lattice constant (a = 5.444 Å). The film is one small, fully bonded network of about 2.4 g/cm³, which stands in for the glass. The channel's atoms with one, two and three bonds to O or N number 4, 4 and 1 at interface 1, and 4, 5 and 3 at interface 2. The cell is one of 48 networks that were annealed by switching bonds under a model of springs, with six H atoms on chosen sorts of site. The learned potential PET-MAD relaxed the lowest, and r²SCAN chose among eight for a low energy, a clean gap, a small field in the channel and a usual density. The cell was aged until 47 anneals and pushes with PET-MAD proposed nothing that r²SCAN put 0.01 eV lower. r²SCAN then relaxed its atoms and its period. A real interface has many local structures, and this is only one.", "method": "XPS binding energies by ΔSCF in VASP 6.6.1, with plane waves to 420 eV and PAW potentials, in the screened hybrid HSE06, the meta-GGA r²SCAN and the GGA PBEsol, each self-consistent. A binding energy is the total energy with one core electron taken from one atom, less the ground state's, with the atoms held. The valence electrons relax about the hole. The hole is spherical and has no spin, and the other core electrons are frozen, so there are no multiplets, spin–orbit splittings, satellites or widths. The structures were relaxed beforehand in our DFT code's HSE06. The runs have the one k-point (¼, ¼, ¼). The electron leaves the cell, and the hole's periodic images are removed by this study's own solution of Komsa and Pasquarello's model, with the layers' calculated optical permittivities. That leaves a lone hole at its nearest interface, with the thick layer on each side going on for ever, and with any layer of under 8.5 Å between them as it is. No layer has free carriers. The defect has the lowest form that a search found near its site, from starts that were built by rule or proposed by learned potentials. It's named as it was built, and its bonds show what it became. Only a few of the added and near atoms have a hole. Most near ones were picked for a bond to an added atom or for the largest change of their potential in our DFT code, so they aren't typical. Each charge has the spin that a search for lower electronic states found in our DFT code, and keeps it with the hole. Of the charges that stayed at the defect, those given are up to three that HSE06 has lowest as the Fermi level crosses the gap of Si, with the one at its top, and the neutral one of a bare O vacancy. None under −4 was tried, and those over +4 only for some impurities and added protons. The defect's own images are removed by that model too, with static permittivities, and its cell is lined up with the clean stack at the far atoms. The PAW files are H, N, O, S_GW and Si_GW. VASP's warning from BRMIX comes once, as a charged cell's run starts from neutral atoms' densities, and is harmless there. Where mixing didn't settle, a run went on by direct minimisation, and any error from FEXCP is that first try's.", "known_errors": "Against measurements, this study's HSE06 values (r²SCAN's at metals) were off on average by 0.32 eV (28.4%) in 55 shifts of atoms at interfaces or defects (with the right sign in 50 of the 51 of 0.3 eV or more), 0.33 eV (12.1%) in 16 shifts between layers (with the right sign in 16 of the 16 of 0.3 eV or more) and 0.42 eV (42% of a typical shift of 1 eV) in 38 lines counted from another element's or from a metal's Fermi level. Our marks are 25% with nine right signs in ten for each of the first two groups, and 0.5 eV for the third. By those, the first misses. Without GeO₂'s values, whose miss led us to change Ge's PAW file, the first group was 0.29 eV (26.6%) off, and the first misses. 49 more measured values have no calculated one. A measured peak's assignment to a bonding is itself often inferred, and some were measured on another shell, as Ga's and Ge's 3d. Of the shifts in the first two groups, Si's 36 were 0.20 eV (10.8%) off; O's 12 were 0.50 eV (32.1%) off. As a test of the frozen core, HSE06's shifts between gas molecules were set against all-electron ΔSCF in PySCF: S 2p was, on average over 2 shifts, 0.52 eV (7%) too large; Si 2p was, on average over 5 shifts, 0.26 eV (12%) too large; O 1s was, on average over 15 shifts, 0.02 eV (1%) off. In r²SCAN, a cell of twice the area moved six shifts in three clean stacks by up to 0.04 eV (4% of a shift of 1 eV), and a 4 × 4 mesh of k-points by up to 0.01. A shift between two layers includes this model's interface dipole. Its error can only be judged from the band offsets, which have the functional's own error too. Over this study's defects the size checks average 0.02, 0.03 and 0.07 eV at charges 0, ±1 and ±2 (about 9, 3 and 6% of the initial-state changes), though far-reaching forms have none. At ±3 and ±4, where few have one, the correction for the defect's images averages 0.4 eV (25%). No higher charge has one, so those are the least sure. ", "conventions": "A shift is positive where the binding energy is higher, and counts from a layer's mean line in the clean stack: Si 2p from that of the Si and O 1s from that of the amorphous Si₄O₅N₂. A mean line is that of the layer's regular inner atoms, with their mean initial state and the mean screening of up to three of them. A shift's initial-state part is that of the core's Kohn–Sham level in the ground state, and its final-state part is the rest, which comes from how the hole is screened. Each binding energy is calculated as a difference from the same line in a gas, and put on an absolute scale by the measured S 2p₃/₂ at 170.2 eV in H₂S (as given in Jolly, Lawrence Berkeley Laboratory report LBL-2565, 1974), Si 2p at 107.3 eV in SiH₄ (as given in Ozaki, arXiv:1607.05544, 2016) and O 1s at 539.9 eV in H₂O (as given in Huang, J. Chem. Theory Comput., 20, 7990, 2024). A shift uses no measured value. The valence edge of Si is its bulk's, at the layer's middle in the clean stack, in each functional's own bands, and a crystal's includes spin–orbit coupling. Its distance from this cell's last filled level is our DFT code's, with r²SCAN's for PBEsol. A measurement from the Fermi level is higher by that level's height over the edge. An IAO charge is an atom's charge in our DFT code's intrinsic atomic orbitals, in HSE06, without the hole. Atoms keep their numbers in the clean stack. A depth counts from the plane that divides two layers, which an interface's own atoms can lie on either side of. Both interfaces are Si(001) under Si₄O₅N₂. Added atoms follow the last. A change is an atom's binding energy with the defect, less its own in the clean stack. Places in Å count from the defect's centre, with z across the layers.", "mean_lines_of_the_clean_stack": [{"line": "Si 2p", "layer": "Si", "inner_atoms": 81, "of_which_a_hole_counts_in_the_mean": 1, "shift_eV": "the zero", "Si 2p binding energy from the valence edge of Si, eV": {"HSE06": 99.16, "r²SCAN": 99.3, "PBEsol": 99.62}, "standard_deviation_of_their_initial_state_shifts_in_PBEsol_eV": 0.12, "slope_of_the_layer's_initial_state_shifts_along_z_in_PBEsol_eV_per_nm": 0.03, "part of the line that is screening by the other layers, in the continuum model, eV": 0.02}, {"line": "Si 2p", "layer": "amorphous Si₄O₅N₂", "inner_atoms": 14, "of_which_a_hole_counts_in_the_mean": 3, "shift_eV": {"HSE06": 3.64, "r²SCAN": 3.76, "PBEsol": 3.39}, "Si 2p binding energy from the valence edge of Si, eV": {"HSE06": 102.8, "r²SCAN": 103.06, "PBEsol": 103.01}, "standard_deviation_of_their_initial_state_shifts_in_PBEsol_eV": 0.24, "slope_of_the_layer's_initial_state_shifts_along_z_in_PBEsol_eV_per_nm": -0.26, "part of the line that is screening by the other layers, in the continuum model, eV": -0.2}, {"line": "O 1s", "layer": "amorphous Si₄O₅N₂", "inner_atoms": 17, "of_which_a_hole_counts_in_the_mean": 3, "shift_eV": "the zero", "O 1s binding energy from the valence edge of Si, eV": {"HSE06": 532.01, "r²SCAN": 532.35, "PBEsol": 532.5}, "standard_deviation_of_their_initial_state_shifts_in_PBEsol_eV": 0.14, "slope_of_the_layer's_initial_state_shifts_along_z_in_PBEsol_eV_per_nm": -0.26, "part of the line that is screening by the other layers, in the continuum model, eV": -0.19}], "the_same_atoms_in_the_clean_stack": [{"atom": "Si173", "place": "5.1 Å into the amorphous Si₄O₅N₂ from interface 2", "bonds_angstrom": {"O204": 1.629, "O235": 1.63, "N143": 1.713, "N135": 1.727}, "iao_charge": 1.66, "Si 2p shift, eV": {"HSE06": 3.29, "r²SCAN": 3.4, "PBEsol": 3.05}, "parts_of_PBEsol's_shift_eV": {"initial_state": 1.18, "final_state": 1.87}}, {"atom": "Si159", "place": "2.9 Å into the amorphous Si₄O₅N₂ from interface 2", "bonds_angstrom": {"O208": 1.614, "O228": 1.618, "N133": 1.726, "N143": 1.726}, "iao_charge": 1.69, "Si 2p shift, eV": {"HSE06": 3.34, "r²SCAN": 3.45, "PBEsol": 3.1}, "parts_of_PBEsol's_shift_eV": {"initial_state": 1.26, "final_state": 1.84}}, {"atom": "O208", "place": "2.7 Å into the amorphous Si₄O₅N₂ from interface 2", "bonds_angstrom": {"Si159": 1.614, "Si166": 1.621}, "bond_angles_degrees": [147], "iao_charge": -0.91, "O 1s shift, eV": {"HSE06": -0.31, "r²SCAN": -0.31, "PBEsol": -0.29}, "parts_of_PBEsol's_shift_eV": {"initial_state": -0.18, "final_state": -0.11}}], "with_the_defect": [{"charge": "0", "net_spin_moment_mu_B": 0, "Fermi levels at which our DFT code's HSE06 has it lowest of the charges that stayed at the defect, in eV over the valence edge of Si where that layer comes nearest, in a gap of 1.13 eV": [0.0, 1.13], "place": "4.8 Å into the amorphous Si₄O₅N₂ from interface 2", "new_bonds_angstrom": {"Si159–S237": 2.12, "Si173–S237": 2.12}, "atoms_with_a_hole": [{"atom": "S237", "which": "added", "place": "4.8 Å into the amorphous Si₄O₅N₂ from interface 2", "bonds_angstrom": {"Si173": 2.119, "Si159": 2.122}, "bond_angles_degrees": [102], "iao_charge": -0.44, "S 2p₃/₂ binding energy from the valence edge of Si, eV": {"HSE06": 162.26, "r²SCAN": 162.53, "PBEsol": 162.7}}, {"atom": "Si173", "which": "bonded to the added S", "place": "5.2 Å into the amorphous Si₄O₅N₂ from interface 2", "bonds_angstrom": {"O235": 1.625, "O204": 1.626, "N135": 1.719, "S237": 2.119}, "iao_charge": 1.48, "Si 2p shift, eV": {"HSE06": 3.34, "r²SCAN": 3.44, "PBEsol": 3.08}, "parts_of_PBEsol's_shift_eV": {"initial_state": 1.45, "final_state": 1.63}, "change_eV": {"HSE06": 0.05, "r²SCAN": 0.04, "PBEsol": 0.03}, "parts_of_PBEsol's_change_eV": {"initial_state": 0.26, "final_state": -0.23}}, {"atom": "Si159", "which": "bonded to the added S", "place": "2.8 Å into the amorphous Si₄O₅N₂ from interface 2", "bonds_angstrom": {"O228": 1.607, "O208": 1.609, "N133": 1.715, "S237": 2.122}, "iao_charge": 1.52, "Si 2p shift, eV": {"HSE06": 3.31, "r²SCAN": 3.4, "PBEsol": 3.05}, "parts_of_PBEsol's_shift_eV": {"initial_state": 1.45, "final_state": 1.6}, "change_eV": {"HSE06": -0.03, "r²SCAN": -0.05, "PBEsol": -0.05}, "parts_of_PBEsol's_change_eV": {"initial_state": 0.19, "final_state": -0.24}}, {"atom": "O208", "which": "3.0 Å from the defect's centre", "place": "2.6 Å into the amorphous Si₄O₅N₂ from interface 2", "bonds_angstrom": {"Si159": 1.609, "Si166": 1.625}, "bond_angles_degrees": [148], "iao_charge": -0.91, "O 1s shift, eV": {"HSE06": -0.26, "r²SCAN": -0.26, "PBEsol": -0.25}, "parts_of_PBEsol's_shift_eV": {"initial_state": -0.03, "final_state": -0.22}, "change_eV": {"HSE06": 0.06, "r²SCAN": 0.06, "PBEsol": 0.05}, "parts_of_PBEsol's_change_eV": {"initial_state": 0.15, "final_state": -0.1}}], "near_atoms_angstrom": {"S237": [0.0, 0.0, 0.0], "Si173": [-1.82, 1.01, -0.39], "Si159": [0.26, 0.35, 2.08], "N135": [-2.05, 0.73, -2.07], "O208": [0.64, 1.9, 2.25], "O228": [1.39, -0.65, 2.63], "O235": [-3.07, 0.37, 0.42], "N133": [-1.16, 0.03, 2.98], "O204": [-1.94, 2.59, 0.0], "O191": [0.09, -0.9, -3.12], "Si176": [-0.78, 0.51, -3.25], "O194": [2.04, 2.87, 0.35], "O210": [-1.74, -2.45, 1.99], "O217": [3.44, 0.8, 1.38], "Si166": [1.02, 3.32, 1.55], "O192": [-2.61, -2.76, -0.43], "O206": [0.14, 1.91, -3.38]}, "PBEsol's initial-state changes of the near atoms' lines, with no hole, eV": {"Si173 2p": 0.26, "Si159 2p": 0.19, "N135 1s": -0.06, "O208 1s": 0.15, "O228 1s": -0.02, "O235 1s": 0.17, "N133 1s": 0.16, "O204 1s": 0.16, "O191 1s": -0.16, "Si176 2p": -0.04, "O194 1s": 0.02, "O210 1s": -0.01, "O217 1s": 0.03, "Si166 2p": 0.06, "O192 1s": -0.05, "O206 1s": -0.05}}], "agreement_of_the_functionals_on_the_changes": {"margin": 0.1, "all methods": {"on_each_atom's_sign": {"agree": 0, "disagree": 0, "too_close_to_tell": 3}, "on_each_pair's_order": {"agree": 0, "disagree": 0, "too_close_to_tell": 3}}, "r²SCAN against HSE06": {"on_each_atom's_sign": {"agree": 0, "disagree": 0, "too_close_to_tell": 3}, "on_each_pair's_order": {"agree": 0, "disagree": 0, "too_close_to_tell": 3}, "mean_difference": -0.01, "mean_absolute_difference_as_percent_of_the_mean_size": null, "mean_absolute_difference_in_changes_between_atoms_as_percent_of_their_mean_size": null}, "PBEsol against HSE06": {"on_each_atom's_sign": {"agree": 0, "disagree": 0, "too_close_to_tell": 3}, "on_each_pair's_order": {"agree": 0, "disagree": 0, "too_close_to_tell": 3}, "mean_difference": -0.0167, "mean_absolute_difference_as_percent_of_the_mean_size": null, "mean_absolute_difference_in_changes_between_atoms_as_percent_of_their_mean_size": null}}, "median minutes for one hole on 32 CPUs, with each functional starting from the last one's orbitals": {"PBEsol": 3.2, "r²SCAN": 4.1, "HSE06": 16.7}, "run_times": ["single points of the ground state in VASP, in PBEsol, then r²SCAN, then HSE06, 2 runs (235 to 236 atoms): 1,782 to 2,034 s each on 32 vCPUs (AMD EPYC).", "single points with a core hole in VASP, in PBEsol, then r²SCAN, then HSE06, 13 runs (235 to 236 atoms): 923 to 1,903 s each on 32 vCPUs (AMD EPYC, Intel Xeon)."]}